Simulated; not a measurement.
{"formula": "Ti5Co", "space_group": "P6_3/mmc", "property": "orbital make-up of the electronic states", "method": {"name": "r²SCAN, with Löwdin's projections of the states", "program": "our DFT code", "known_error": "In our tests on 61 crystals, our DFT code and VASP agreed within 0.05 eV on a centre and 1 point on a share nine times in ten, but another choice of orbitals often changes a share by 10 to 60% of itself, and typically moves a centre by 0.1 eV, or by 0.3 for an early metal's d and 0.7 for a metal's p."}, "notes": ["Our DFT code projects the states on free atoms' orbitals, made orthogonal by Löwdin's method, and our own script averages over energy, so counts and shares are approximate.", "A shell's centre is the mean energy of the middle 80% of its filled states, over all its element's atoms, and its marks are the means around their 10% and 90% points. Its count includes its share of the bonds, so a formally empty shell has one too.", "Energies are from the Fermi level, and states are counted down to −12 eV, or −17 for Ti 3d. A shell may have gaps between its marks, so its centre is a mean and needn't be a level. Weight in a distant band can pull a mark far out, and the centre too.", "Densities of states are of both spins, and are converged to about 5%, except beside narrow peaks and in dips. Those at the Fermi level are averaged over about 0.1 eV, so beside a steep edge they take in its tail.", "The rest of the states lies in shells that aren't named, such as most elements' outer s, or in no orbital, as between the atoms. Most metals' empty p shells aren't projected on, so their neighbours' counts and shares take in part of that weight.", "The remaining notes are on the crystal's structure and ground state.", "r²SCAN puts the magnetic metals Cr, Fe and Co too low in energy beside many of their compounds, so one that has been made can seem unstable, most of all where that element is among its competing phases."], "caution": "The crystal's structure or ground state is in some doubt; see the notes after the results.", "values": {"filled_shells": {"Ti 3d": {"electrons_per_atom": 3.0, "centre_eV": -1.26, "lower_mark_eV": -2.9, "upper_mark_eV": -0.2}, "Co 3d": {"electrons_per_atom": 7.9, "centre_eV": -2.24, "lower_mark_eV": -3.0, "upper_mark_eV": -1.1}}, "states_at_the_fermi_level_per_eV_per_atom": 1.15, "mean_states_per_eV_per_atom_in_ranges_from_the_fermi_level": {"−1.5 to 0 eV": 1.34, "−0.3 to 0 eV": 1.38, "0 to 0.3 eV": 0.99, "0 to 1.5 eV": 1.08}, "shares_at_the_fermi_level_percent": {"Ti 3d": 81, "Co 3d": 6, "the rest": 13}, "states_at_the_fermi_level_per_eV_per_atom_of_its_element": {"Ti 3d": 1.12, "Co 3d": 0.45}}, "structure": {"cell": {"a": 5.502, "c": 7.293}, "sites": [["Ti", "4f", "1/3", "2/3", 0.0706], ["Ti", "6h", 0.8313, 0.6626, 0.25], ["Co", "2a", 0, 0, 0]], "relaxed_in": "r²SCAN", "starting_structure": "a calculated one from the Open Quantum Materials Database"}, "ground_state": {"method": "r²SCAN", "program": "our DFT code", "energy_above_hull_meV_per_atom": 100, "magnetic_order": "ferromagnetic"}, "notes_on_the_results": {"notes": ["Within 1.5 eV of the Fermi level the density of states, per eV and atom and averaged over about 0.1 eV, is highest (1.99) at −0.70 eV. It stays above half of that from −1.23 to +0.18 eV. Within 1.5 eV of the Fermi level it is lowest (0.59) at +0.45 eV.", "The remaining notes are on the crystal's structure and ground state.", "Another structure of this formula, one from OQMD in space group Cmcm, lies 7 meV per atom below the crystal.", "DFT often gives a metal weak moments that the real one lacks, so this one's may not be real."]}, "run_times": {"this_property": ["Our DFT code, r²SCAN single point with density of states (12 atoms, 320 k-points, 1,764-point k-mesh for the density of states, spin-polarised): 75 s on 16 vCPUs (Intel Xeon)."]}}